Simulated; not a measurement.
{"formula": "Pr2Te4O11", "space_group": "C2/c", "property": "an insulator's quasiparticle gap, as photoemission measures it", "method": {"name": "G₀W₀, starting from the crystal as relaxed in r²SCAN", "program": "dft", "settings": {"start": "r²SCAN"}, "as_run": ["G₀W₀ from r²SCAN, by the DFT code, on the structure that r²SCAN relaxed in the DFT code, with the screening's full dependence on frequency and without spin–orbit coupling or phonons."], "by_quantity": ["band gap, least direct gap: G₀W₀ from r²SCAN"], "in_general": "One step of many-body perturbation theory corrects a starting functional's band edges for screened exchange and correlation. Excitons, phonons and spin–orbit coupling, which usually lower absorption edges, are left out. Started from r²SCAN it averaged 0.1 eV above 24 simple solids' measured gaps, and started from HSE06 0.3, scattering by 0.2. From r²SCAN, shallow filled d levels left gaps too narrow, by 1.4 eV in CuCl and 0.5 in ZnO, probably partly because our basis is incomplete. The DFT code calculates the quasiparticle levels. Our own scripts extrapolate them in plane waves and k-points, interpolate the corrections onto the crystal's denser bands, and for heavy atoms may estimate spin–orbit coupling from its effect in r²SCAN.", "caveats": ["Our PAW files hold the 4f electrons of Pr in the core, as those of a trivalent ion, so its 4f moments and levels are left out unless a method treats that shell by name."]}, "notes": ["G₀W₀ from r²SCAN, by the DFT code, on the structure that r²SCAN relaxed in the DFT code, with the screening's full dependence on frequency and without spin–orbit coupling or phonons.", "The 4f electrons of Pr are held in the core, so this is the gap between the other bands, and any 4f level inside it is missed. There is no harder PAW file with that core, so every run has the usual one for Pr. Spin–orbit coupling on Te can narrow the gap by tenths of an eV or more where its p or d states form a band edge, above all a degenerate one, and any change that the coupling has been found to make in this crystal's gap by another method is a guide to how much."], "caution": "Some of these results are doubtful; see the notes after them.", "values": {"band_gap_by_G₀W₀_from_r²SCAN_in_eV": 5.37, "least_direct_gap_by_G₀W₀_from_r²SCAN_in_eV": 5.55, "excess_of_the_least_direct_gap_over_the_band_gap_by_G₀W₀_from_r²SCAN_in_eV": 0.18}, "structure": {"cell": {"a": 12.756, "b": 5.283, "c": 16.475, "beta": 105.44}, "sites": [["Pr", "8f", 0.1178, 0.2449, 0.0375], ["Te", "8f", 0.1184, 0.2261, 0.7011], ["Te", "8f", 0.1319, 0.2205, 0.3727], ["O", "4e", 0, 0.6522, 0.25], ["O", "8f", 0.0255, 0.0953, 0.6008], ["O", "8f", 0.0734, 0.3765, 0.4531], ["O", "8f", 0.1456, 0.45, 0.1716], ["O", "8f", 0.2073, 0.0389, 0.9421], ["O", "8f", 0.2515, 0.4312, 0.3727]], "relaxed_in": "r²SCAN", "starting_structure": "a measured one from the Crystallography Open Database"}, "notes_on_the_results": {"notes": ["Band gap by G₀W₀: 5.37 eV, indirect, from Γ to a point near k = (0, 0.57, 0). The least direct gap is 5.55 eV, at a point near k = (1, 0.34, 0). Here k is in the reciprocal axes of the conventional cell.", "In r²SCAN, G₀W₀'s two edge states lie 3.84 eV apart. With bare exact exchange in place of r²SCAN's exchange and correlation they would lie 11.8 eV apart, so screening takes back 6.4 eV. The quasiparticles' weights Z are 0.78 at the top and 0.82 at the bottom.", "Convergence: 12 k-points, with the screening and the empty bands cut off at 100 eV, give an unconverged 5.04 eV. Extrapolating the mesh, from 5 and 12 points, changes that by 0.00 eV. Extrapolating the basis, by runs with harder PAW files and cutoffs of up to 260 eV on a coarser mesh, and by a remainder that is fitted to higher cutoffs in small cells, changes it by +0.34 eV. An edge lies between the mesh's points, where the correction is interpolated. The numerical error is about ±0.07 eV, mostly from the basis."], "on_the_method": {"caveats": ["An edge lies between the mesh's points, where the correction is interpolated. The numerical error is about ±0.07 eV, mostly from the basis."], "uncertainty_of_the_calculation": {"band gap": "0.07 eV"}}}, "run_times": {"this_calculation": ["G₀W₀@r²SCAN quasiparticle energies with their ground state, 2 runs (34 atoms): 22 s (5 k-points, 1,367 bands, 100 eV screening cutoff) and 44 s (3 k-points, 1,459 bands, 105 eV screening cutoff) on 16 vCPUs.", "G₀W₀@r²SCAN quasiparticle energies with their ground state, 3 runs (34 atoms): from 50 s (12 k-points, 1,367 bands, 100 eV screening cutoff) to 2.9 min (3 k-points, 5,245 bands, 260 eV screening cutoff) on 60 vCPUs, summing to 4.6 min.", "G₀W₀@r²SCAN quasiparticle energies with their ground state (34 atoms, 3 k-points, 1,367 bands, 100 eV screening cutoff): 37 s on 4 vCPUs (AMD EPYC).", "r²SCAN single point with band energies (34 atoms, 25 k-points, bands at 3 k-points): 5 s on 16 vCPUs (AMD EPYC).", "Together these used 5.0 vCPU-hours."]}}